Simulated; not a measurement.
{"formula": "CrRhIr", "space_group": "I4mm", "property": "relaxed structure and formation energy", "method": {"name": "r²SCAN", "program": "dft", "known_error": "On magnetic metals in our tests, it missed measured formation enthalpies by 0.08 eV per atom and volumes by 2% on average. Its competing phases and elements may have used any of our builds. Put on one zero, their energies agreed within 0.13 meV per atom in nine of ten, but about one magnetic run in fifty ended in another state."}, "notes": ["A learned potential took the relaxation's first steps, and DFT finished it. No distortion of lower symmetry was looked for, except any that an order of spins or orbitals brings, so the crystal may be unstable against one.", "The values with spin–orbit coupling rest on a further run, with no atom moved and the spins started along c. All the others leave it out.", "The hull is built from a list of measured and predicted phases of these elements, in the same method. Most of those were relaxed by a learned potential and then loosely by DFT, which in a few left the potential's cell as it was.", "In our tests the cohesive energies of 22 transition metals missed by 0.4 eV per atom on average, and a compound carries its elements' errors in proportion.", "The states at the Fermi level are averaged over about 0.1 eV.", "The formation energy is relative to antiferromagnetic bcc Cr, fcc Rh and fcc Ir.", "Our list of phases has no other structure of this formula, so none was compared.", "r²SCAN puts the magnetic metals Cr, Fe and Co too low in energy beside many of their compounds, so one that has been made can seem unstable, most of all where that element is among its competing phases. In our tests, the formation energies of CoSb, Co₂P, Zr₂Co, HfCo₂, FeGe, FeSi and Cr₃Si lay about 0.1 to 0.2 eV per atom above measured ones, but those of Pt's alloys with Cr or Fe (CrPt₃, FePt, FePt₃ and Fe₃Pt) lay about as far below.", "r²SCAN can give a metal moments that are too large, or that the real one lacks, and can choose the wrong order.", "r²SCAN's large moments on Cr made several metals' volumes over 5% too large in our tests."], "values": {"formation_energy_eV_per_atom": -0.15, "energy_above_hull_meV_per_atom": 57, "cohesive_energy_eV_per_atom": 5.5, "band_gap_eV": 0.0, "states_at_fermi_level_per_eV_per_atom": 0.85, "unenhanced_sommerfeld_coefficient_mJ_per_K2_per_mol_of_atoms": 2.0, "density_g_per_cm3": 14.08, "volume_Å3_per_atom": 13.65, "magnetic_order": "antiferromagnetic", "kind_of_order_is_decided_in_this_method": true, "net_moment_μB_per_formula_unit": 0.0, "formation_energy_with_spin_orbit_eV_per_atom": -0.155, "band_gap_with_spin_orbit_eV": 0.0, "states_at_fermi_level_with_spin_orbit_per_eV_per_atom": 0.86, "dimensions_of_bonding": 3, "is_polar": true, "nearest_neighbours_Å": {"Cr–Ir": 2.65, "Cr–Rh": 2.67}, "neighbours": {"Cr": "4 Ir at 2.65 Å, 4 Rh at 2.67 Å and 4 Cr at 2.68 Å [cuboctahedron]", "Rh": "4 Cr at 2.67 Å, 4 Rh at 2.68 Å and 4 Ir at 2.73 Å [cuboctahedron]", "Ir": "4 Cr at 2.65 Å, 4 Ir at 2.68 Å and 4 Rh at 2.73 Å [cuboctahedron]"}, "lowest_mixture_of_other_formulas": [{"formula": "CrRh3", "space_group": "Pm-3m", "share_of_atoms": 0.444, "formation_energy_eV_per_atom": -0.155, "structure_is_from": "the Materials Project"}, {"formula": "CrIr", "space_group": "Pmma", "share_of_atoms": 0.333, "formation_energy_eV_per_atom": -0.249, "structure_is_by_analogy": true}, {"formula": "CrIr3", "space_group": "Pm-3m", "share_of_atoms": 0.222, "formation_energy_eV_per_atom": -0.249, "structure_is_from": "the Materials Project"}], "energy_above_that_mixture_meV_per_atom": 57}, "structure": {"cell": {"a": 2.684, "c": 11.367}, "sites": [["Cr", "2a", 0, 0, 0], ["Rh", "2a", 0, 0, 0.3353], ["Ir", "2a", 0, 0, 0.6632]], "relaxed_in": "r²SCAN", "before_relaxation": {"source": "a calculated one from the Alexandria database", "space_group": "I4mm", "cell": {"a": 2.69, "c": 11.183}, "sites": [["Cr", "2a", 0, 0, 0], ["Rh", "2a", 0, 0, 0.3411], ["Ir", "2a", 0, 0, 0.6558]]}}, "run_times": {"relaxation_and_ground_state": ["The learned potential PET-OMat, first guess at the structure, which DFT may not use (3 atoms): 11 s on 4 vCPUs (AMD EPYC).", "r²SCAN single point, 2 runs (3 atoms, spin-polarised): 9 s (243 k-points) and 23 s (1,125 k-points, light settings) on 4 vCPUs (AMD EPYC).", "r²SCAN relaxation (3 atoms, 1,125 k-points, spin-polarised, 6 steps): 26 s on 4 vCPUs (AMD EPYC).", "r²SCAN relaxation, 3 runs (spin-polarised): from 11 s (6 atoms, 480 k-points, 6 steps) to 29 s (3 atoms, 5,400 k-points, 7 steps) on 16 vCPUs (AMD EPYC), summing to 58 s.", "r²SCAN single point, 8 runs: from 9 s (3 atoms, 1,125 k-points, light settings) to 28 s (6 atoms, 576 k-points, spin-polarised, light settings) on 4 vCPUs (AMD EPYC), summing to 2.4 min.", "r²SCAN single point, 2 runs (12 atoms, 288 k-points, spin-polarised, light settings): 12 s each on 16 vCPUs (AMD EPYC).", "r²SCAN single point with band energies (6 atoms, 972 k-points, bands at 375 k-points, spin-polarised): 20 s on 16 vCPUs (AMD EPYC).", "r²SCAN single point with density of states (6 atoms, 288 k-points, 2,304-point k-mesh for the density of states, spin-polarised): 11 s on 16 vCPUs (AMD EPYC).", "r²SCAN+SOC single point with density of states (6 atoms, 288 k-points, 2,304-point k-mesh for the density of states): 28 s on 16 vCPUs (AMD EPYC).", "Together these used 52 vCPU-minutes."]}}